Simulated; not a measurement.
{"formula": "La2Ti3O9", "space_group": "C2/m", "property": "lattice thermal conductivity", "of": {"temperature_K": 300}, "method": {"name": "harmonic phonons by finite displacements in r²SCAN", "program": "Our DFT code for the forces and phonopy 4.13 for the interpolation, with our own scripts for the force constants and sums", "known_error": "In our tests of r²SCAN, 11 of 136 crystals with a measured structure had an imaginary mode, and in 7 crystals whose lowest mode was at 20i to 73i cm⁻¹, VASP's lay within 9 cm⁻¹ of it."}, "notes": ["Wavevectors q are in the reciprocal axes of the conventional cell.", "The remaining notes are on the crystal's structure and ground state.", "The gap in r²SCAN is typically 20 to 30% too narrow, by our tests."], "structure": {"cell": {"a": 16.408, "b": 5.463, "c": 9.528, "beta": 125}, "sites": [["La", "2a", 0, 0, 0], ["La", "2d", 0, 0.5, 0.5], ["La", "4i", 0.1683, 0, 0.5017], ["Ti", "4i", 0.0907, 0, 0.76], ["Ti", "4i", 0.2477, 0, 0.2323], ["Ti", "4i", 0.4182, 0, 0.7553], ["O", "2b", 0, 0.5, 0], ["O", "2c", 0, 0, 0.5], ["O", "4i", 0.1543, 0, 0.9972], ["O", "4i", 0.3293, 0, 0.5001], ["O", "8j", 0.0083, 0.242, 0.2669], ["O", "8j", 0.1591, 0.2511, 0.7263], ["O", "8j", 0.1665, 0.2397, 0.2588]], "relaxed_in": "r²SCAN", "starting_structure": "a calculated one from the Materials Project"}, "values": {"conductivity_W_per_m_K": null}, "ground_state": {"method": "r²SCAN", "program": "our DFT code", "energy_above_hull_meV_per_atom": 31, "magnetic_order": "none"}, "notes_on_the_results": {"notes": ["No conductivity was calculated, since the Boltzmann equation needs every phonon to be real.", "There are imaginary modes at 5 of the 6 wavevectors that were calculated. The lowest calculated mode is 122i cm⁻¹ at the zone-boundary point q = (1, 0, 0). It has 98% of its kinetic energy on O. O moves furthest. So the crystal would distort at 0 K, unless zero-point motion prevents it. Heat can make such a structure stable, which harmonic phonons can't show."]}, "run_times": {"this_property": ["Our DFT code, r²SCAN single point, 224 runs: from 16 s (28 atoms, 80 k-points) to 1.9 min (56 atoms, 40 k-points) on 16 vCPUs, summing to 2.9 h.", "Our DFT code, r²SCAN DFPT permittivity and Born charges with their ground state (28 atoms, 45 k-points, further k-points of its own for the field's response): 65 s on 16 vCPUs (AMD EPYC).", "phonopy, phonon spectrum and thermal properties from given force constants (28 atoms): 13 s on 4 vCPUs (AMD EPYC).", "phonopy, phonon density of states from given force constants (28 atoms): 6 s on 4 vCPUs (AMD EPYC).", "Together these used 47 vCPU-hours."]}}